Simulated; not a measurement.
{"material": "amorphous Si₄₈N₄₀H₁₂ at 2.403 g/cm³", "family": "covalent amorphous films", "design": {"base": "Si", "second": "N", "second_percent": 40, "third": "H", "third_percent": 12, "fourth": null, "fourth_percent": 0, "packing": 88}, "nominal_atomic_percent": {"H": 12.0, "N": 40.0, "Si": 48.0}, "method": "One cell of this glass, which learned potentials quenched from the melt and DFT then relaxed. One cell's values scatter about the glass's. Springs hindered gas molecules from forming while it was hot, and where there is Si they also hinder any O from bonding to C or H. The density is an input. So fast a quench leaves far more dangling bonds than a real film has, and the composition may really crystallise or unmix. VASP then calculated the cells in r²SCAN+rVV10 at one k-point, without spin. A cell counts as relaxed if no force is over 0.15 eV/Å. A learned potential proposes how the ions follow a strain or a field, and directions in which it slides are pinned. That can leave one cell's modulus a fifth too high. The moduli are Voigt's averages, an upper bound. Neighbours are counted within 0.4 Å of the sum of their covalent radii but not across four-membered rings, and their means are over the atoms other than hydrogen. The mean bond length averages each kind of bond's median, and leaves out bonds to hydrogen. The formation energy is from the elements' crystals and molecules, whose runs had their own cutoff and k-meshes, with no correction. The electrons' responses are plain r²SCAN's. The spectrum is of independent electrons on a finer mesh, with the empty bands raised by HSE06's shift. The index is at 633 nm, from ε∞ in a finite field, with that spectrum's dispersion. A defect's absorption can pull a cell's index below √ε∞.", "check_against_measurements": {"summary": "Against measurements on deposited films, at their measured densities, this method's mean error, and its root-mean-square error in a change, were: Young's modulus 15% high and 31% (9 cases, and 4 with no value); index 31% high and 76% (10 cases, and 7 with no value); dielectric constant κ 4% low and 23% (13 cases, and 1 with no value). Over amorphous materials of all sorts, they were 1% high and 2% for 50 bond lengths, and 1% high and 13% for 53 coordination numbers. The index did no better than predicting no change. No formation energy or thermal conductivity was compared.", "properties": {"Young's modulus": {"bar": "missed, with an error in a change of 31%, against a bar of 22% and 143% for predicting no change", "least_change_taken_as_resolved": "37%"}, "dielectric constant κ": {"bar": "missed, with an error in a change of 23%, against a bar of 15% and 40% for predicting no change", "least_change_taken_as_resolved": "27%"}, "mean bond length": {"bar": "missed, with an error in a change of 2.7% among films, against a bar of 2% and 22% for predicting no change", "least_change_taken_as_resolved": "4%"}, "mean coordination number": {"bar": "missed, with an error in a change of 13% (15% among films), against a bar of 10% and 69% for predicting no change", "least_change_taken_as_resolved": "17%"}}, "failed": {"refractive index": "an error in a change of 76%, against a bar of 3.5% and 18% for predicting no change"}}, "atoms_in_the_cell": {"H": 13, "N": 45, "Si": 53}, "density_g_per_cm3": 2.403, "youngs_modulus_gpa": 145.857, "mean_coordination": 3.5, "mean_bond_length_angstrom": 1.858, "formation_energy_ev_per_atom": -0.678, "pressure_gpa": -0.518, "bulk_modulus_gpa": 91.733, "shear_modulus_gpa": 59.052, "failures": [], "structure_from_the_learned_potential": {"cubic_cell_side_angstrom": 11.379, "positions_angstrom": {"H": [[2.729, 0.957, 6.262], [10.14, 2.563, 3.325], [4.586, 0.626, 8.829], [9.101, 5.405, 6.672], [3.361, 0.754, 3.951], [5.453, 4.271, 6.204], [9.417, 5.984, 8.958], [6.266, 0.974, 4.726], [6.239, 6.157, 10.922], [2.456, 0.919, 8.473], [2.085, 7.577, 1.957], [10.759, 3.256, 1.531], [7.171, 1.581, 7.417]], "N": [[9.576, 0.751, 8.17], [6.25, 8.696, 3.375], [1.176, 7.026, 11.081], [0.526, 2.638, 9.005], [5.382, 8.355, 8.429], [10.922, 4.719, 10.797], [1.857, 7.203, 8.307], [6.165, 6.207, 4.436], [9.908, 9.588, 5.775], [1.751, 4.413, 1.036], [10.761, 3.813, 5.505], [3.225, 9.169, 6.897], [1.496, 5.669, 5.71], [5.886, 4.177, 2.5], [10.694, 5.836, 3.769], [3.534, 11.137, 0.404], [6.18, 8.619, 6.133], [2.451, 8.015, 4.498], [7.36, 10.332, 8.684], [3.836, 5.356, 4.146], [3.917, 7.104, 10.454], [2.881, 2.314, 10.622], [8.366, 4.289, 3.929], [2.136, 4.876, 9.756], [8.494, 4.234, 1.076], [7.521, 1.917, 2.57], [4.313, 4.493, 0.218], [4.111, 6.627, 6.358], [9.993, 2.134, 10.752], [0.973, 0.261, 10.488], [8.34, 7.945, 7.626], [8.66, 1.865, 5.339], [4.999, 6.714, 1.766], [11.372, 5.099, 7.957], [10.965, 7.492, 6.576], [5.606, 9.652, 10.776], [5.143, 0.815, 9.658], [5.181, 1.977, 0.866], [7.35, 0.553, 11.203], [8.201, 10.837, 3.843], [8.478, 7.322, 4.829], [6.002, 11.01, 1.993], [2.977, 9.511, 9.619], [0.586, 9.64, 8.038], [9.353, 3.155, 7.89]], "Si": [[0.587, 5.611, 0.539], [9.838, 10.309, 4.208], [5.027, 5.476, 5.495], [0.777, 6.385, 7.165], [10.79, 9.149, 9.305], [0.568, 8.646, 11.363], [4.518, 8.662, 9.864], [10.858, 6.628, 2.235], [9.531, 3.131, 4.518], [6.593, 1.094, 1.309], [5.216, 5.655, 3.095], [7.195, 9.957, 2.705], [10.225, 2.132, 9.011], [2.393, 0.28, 4.978], [8.917, 5.956, 3.774], [4.633, 3.433, 1.578], [2.875, 6.46, 5.101], [6.772, 7.778, 4.733], [9.346, 7.946, 6.189], [2.158, 10.367, 10.971], [6.39, 11.034, 9.997], [4.912, 10.146, 0.911], [11.005, 0.833, 0.175], [0.101, 9.185, 6.43], [9.96, 3.584, 0.331], [8.594, 1.774, 7.1], [2.784, 3.981, 11.066], [2.125, 3.566, 2.528], [1.234, 10.413, 2.49], [6.898, 8.886, 7.756], [0.526, 4.334, 9.375], [4.647, 8.167, 6.883], [8.091, 7.496, 11.169], [0.925, 1.337, 2.082], [2.222, 9.407, 5.502], [10.74, 8.96, 2.11], [0.485, 4.808, 4.548], [9.079, 10.707, 9.037], [8.947, 11.173, 11.272], [7.621, 1.063, 4.159], [7.576, 3.669, 2.486], [2.677, 8.577, 2.89], [2.151, 8.947, 8.232], [0.242, 0.5, 4.114], [4.879, 6.111, 0.125], [4.88, 8.369, 2.307], [4.167, 1.236, 11.048], [1.711, 1.54, 9.575], [2.332, 6.601, 9.859], [8.691, 6.009, 1.384], [10.121, 4.4, 7.019], [8.672, 9.256, 1.09], [9.183, 7.422, 9.099]]}}, "structure_relaxed_by_dft": {"cubic_cell_side_angstrom": 11.379, "positions_angstrom": {"H": [[2.799, 1.06, 6.119], [10.156, 2.539, 3.35], [4.663, 0.723, 8.777], [9.073, 5.426, 6.692], [3.348, 0.665, 3.812], [5.455, 4.256, 6.217], [9.318, 5.914, 9.028], [6.194, 1.047, 4.744], [6.278, 6.104, 10.897], [2.442, 0.917, 8.416], [2.103, 7.563, 1.919], [10.769, 3.278, 1.543], [7.14, 1.577, 7.436]], "N": [[9.546, 0.752, 8.194], [6.245, 8.692, 3.377], [1.202, 7.018, 11.055], [0.511, 2.645, 8.998], [5.381, 8.362, 8.435], [10.947, 4.72, 10.797], [1.873, 7.203, 8.295], [6.158, 6.21, 4.434], [9.883, 9.59, 5.811], [1.773, 4.402, 1.002], [10.742, 3.83, 5.522], [3.232, 9.177, 6.897], [1.492, 5.686, 5.711], [5.884, 4.173, 2.508], [10.683, 5.831, 3.773], [3.54, 11.151, 0.391], [6.205, 8.6, 6.152], [2.453, 8.034, 4.5], [7.382, 10.305, 8.694], [3.833, 5.369, 4.143], [3.943, 7.094, 10.452], [2.902, 2.315, 10.566], [8.363, 4.278, 3.943], [2.157, 4.871, 9.728], [8.5, 4.258, 1.086], [7.512, 1.926, 2.58], [4.339, 4.479, 0.21], [4.117, 6.648, 6.342], [9.991, 2.151, 10.754], [0.982, 0.287, 10.477], [8.347, 7.906, 7.665], [8.623, 1.881, 5.364], [5.02, 6.706, 1.749], [11.365, 5.111, 7.956], [10.967, 7.498, 6.585], [5.597, 9.666, 10.782], [5.173, 0.815, 9.651], [5.199, 1.975, 0.849], [7.369, 0.545, 11.206], [8.149, 10.869, 3.893], [8.479, 7.321, 4.844], [6.014, 11.012, 1.989], [2.973, 9.493, 9.633], [0.579, 9.61, 8.041], [9.34, 3.16, 7.896]], "Si": [[0.615, 5.615, 0.542], [9.797, 10.368, 4.265], [5.03, 5.472, 5.505], [0.779, 6.392, 7.171], [10.797, 9.109, 9.307], [0.58, 8.637, 11.356], [4.523, 8.665, 9.874], [10.87, 6.609, 2.229], [9.525, 3.12, 4.534], [6.608, 1.1, 1.306], [5.218, 5.655, 3.089], [7.194, 9.967, 2.733], [10.209, 2.139, 9.016], [2.411, 0.271, 4.91], [8.905, 5.943, 3.798], [4.633, 3.418, 1.583], [2.874, 6.476, 5.097], [6.779, 7.772, 4.734], [9.338, 7.933, 6.214], [2.146, 10.38, 10.966], [6.41, 11.028, 9.994], [4.905, 10.156, 0.925], [10.995, 0.836, 0.162], [0.096, 9.189, 6.429], [9.965, 3.602, 0.336], [8.565, 1.781, 7.123], [2.811, 3.974, 11.032], [2.115, 3.536, 2.485], [1.221, 10.393, 2.489], [6.912, 8.856, 7.777], [0.534, 4.343, 9.37], [4.653, 8.181, 6.884], [7.981, 7.539, 11.206], [0.863, 1.329, 2.089], [2.23, 9.429, 5.504], [10.806, 8.926, 2.042], [0.476, 4.811, 4.567], [9.095, 10.682, 9.04], [8.947, 11.118, 11.302], [7.562, 1.099, 4.186], [7.575, 3.682, 2.488], [2.673, 8.562, 2.874], [2.163, 8.946, 8.233], [0.218, 0.502, 4.142], [4.907, 6.093, 0.114], [4.879, 8.347, 2.324], [4.182, 1.247, 11.022], [1.708, 1.545, 9.536], [2.355, 6.595, 9.844], [8.716, 6.036, 1.39], [10.1, 4.415, 7.033], [8.663, 9.232, 1.156], [9.177, 7.374, 9.152]]}}, "run_times": ["melt and quenches on learned NEPs in LAMMPS, and an anneal on PET-MAD-S 1.6, 6 runs (107 to 111 atoms): 4,183 to 10,450 s each on 4 vCPUs (AMD EPYC).", "r²SCAN+rVV10 relaxation in VASP, 6 runs (107 to 111 atoms): 430 to 1,419 s each on 16 vCPUs (AMD EPYC, Intel Xeon).", "r²SCAN response to a field in VASP, 3 runs (108 atoms): 1,183 to 1,389 s each on 16 vCPUs (AMD EPYC, Intel Xeon).", "r²SCAN response to a field in VASP (again, by damped steps, as the Born charges had missed their sum rule), 2 runs (108 atoms): 2,803 to 4,404 s each on 16 vCPUs (AMD EPYC, Intel Xeon).", "r²SCAN+rVV10 force constants in VASP, 3 runs (108 atoms): 725 to 821 s each on 16 vCPUs (AMD EPYC).", "r²SCAN+rVV10 elastic constants in VASP, 6 runs (107 to 111 atoms): 783 to 1,665 s each on 16 vCPUs (AMD EPYC).", "HSE06 levels in VASP, 4 runs (107 to 108 atoms): 90 to 141 s each on 16 vCPUs (AMD EPYC).", "r²SCAN optical spectrum in VASP, 4 runs (107 to 108 atoms): 364 to 766 s each on 16 vCPUs (AMD EPYC).", "r²SCAN response to a field in VASP, with no result: 102 s on 16 vCPUs (AMD EPYC)."]}